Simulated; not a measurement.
{"formula": "SnMo(PO4)2", "space_group": "C2/m", "property": "band gap", "method": {"name": "HSE06, without phonons or spin–orbit coupling", "program": "dft", "known_error": "In our one test on a magnet of a 4d or 5d metal HSE06's gap was about 2 eV wider than the measured one, and in 44 magnetic insulators of 3d metals it missed by 0.7 eV on average."}, "notes": ["Those differ slightly, which adds to the error of any difference between the runs, and can by itself fail a check.", "Whether the gap is direct is judged in the zone of the magnetic cell, which is twice as large as the crystal's primitive cell and folds its bands.", "Spin–orbit coupling, which is left out, may change this gap.", "An atomic sphere holds only a third to three quarters of a 4d or 5d ion's spin.", "The remaining notes are on the crystal's structure and ground state.", "The gap in r²SCAN+U may be too narrow, but a U on Mo or W can also open a gap in a crystal that is really a metal.", "r²SCAN+U can choose the wrong magnetic order, or give one to a crystal that really has none."], "caution": "Some of these results are doubtful; see the notes after them.", "structure": {"cell": {"a": 8.051, "b": 5.332, "c": 7.435, "beta": 92.46}, "sites": [["Sn", "2a", 0, 0, 0], ["Mo", "2c", 0, 0, 0.5], ["P", "4i", 0.3646, 0, 0.7215], ["O", "4i", 0.2396, 0, 0.5574], ["O", "4i", 0.2905, 0, 0.9039], ["O", "8j", 0.0264, 0.2616, 0.2984]], "relaxed_in": "r²SCAN+U (U = 2.7 eV on Mo)", "starting_structure": "a calculated one from the Alexandria database"}, "values": {"band_gap_eV": 1.92, "gap_type": "indirect, but nearly direct", "least_direct_gap_eV": 1.93, "band_gap_with_spin_orbit_eV": null, "sizes_of_the_largest_moments_within_atomic_spheres_μB": {"Mo": 1.08}}, "ground_state": {"method": "r²SCAN+U", "program": "dft", "energy_above_hull_meV_per_atom": 92, "band_gap_eV": 1.47, "band_gap_with_spin_orbit_eV": 1.47, "magnetic_order": "antiferromagnetic"}, "notes_on_the_results": {"notes": ["HSE06 can hold up moments and open a false gap in a compound of a 4d or 5d metal that is really a metal, as many ruthenates and molybdates are.", "HSE06 with spin–orbit coupling isn't set up here for magnets. The change that the coupling makes in r²SCAN+U would leave a gap of 1.92 eV, but what it does to this partly filled shell there needn't hold in HSE06."]}, "run_times": {"this_property": ["HSE06 single point with band energies (24 atoms, 32 k-points, bands at 1 k-point, spin-polarised): 70 s on 16 vCPUs (AMD EPYC).", "PBEsol+U single point, 2 runs (24 atoms, 12 k-points, spin-polarised): 11 to 14 s each on 4 vCPUs (AMD EPYC).", "PBEsol+U search for the lowest filling of the orbitals (24 atoms, 12 k-points, spin-polarised, light settings): 62 s on 4 vCPUs (AMD EPYC).", "HSE06 single point with band energies (24 atoms, 32 k-points, bands at 1 k-point, spin-polarised): 21 min on 16 vCPUs (AMD EPYC).", "Together these used 6.0 vCPU-hours."]}}